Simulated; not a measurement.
{"formula": "CsLiMnCl6", "space_group": "P312", "property": "effective masses", "method": {"name": "r²SCAN+U+rVV10 without spin–orbit coupling or phonons, as the bare bands' conductivity masses, averaged over each edge's carriers at 300 K", "program": "The DFT code and BoltzTraP2 26.3.1"}, "notes": ["A carrier's mass is the harmonic mean over directions.", "The distance to the next band is the least at one k-point, among the states within 0.1 eV of the edge.", "A density-of-states mass is that of one band with both spins which would hold as many carriers.", "The moments are held in their order, which a real crystal may have lost at 300 K. Another order, even of nearly the same energy, can halve or double a heavy mass.", "These masses can depend strongly on the U, and with the same U two codes differed by a quarter in one of our tests. Real carriers in such a crystal may hop as small polarons, which are left out.", "Coordinates of k are in the reciprocal axes of the conventional cell.", "The remaining notes are on the crystal's structure and ground state.", "In our tests on five chlorides and bromides, the gap in r²SCAN with a U was up to 1.5 eV too narrow.", "r²SCAN+U+rVV10 can choose the wrong magnetic order, or give one to a crystal that really has none."], "caution": "Some of these results are doubtful; see the notes after them.", "structure": {"cell": {"a": 6.247, "c": 7.719}, "sites": [["Cs", "1a", 0, 0, 0], ["Li", "1d", "1/3", "2/3", 0.5], ["Mn", "1f", "2/3", "1/3", 0.5], ["Cl", "6l", 0.3772, 0.0259, 0.6723]], "relaxed_in": "r²SCAN+U+rVV10 (U = 1.7 eV on Mn)", "starting_structure": "a calculated one from the Alexandria database"}, "values": {"electron_mass_mₑ": 8.8, "electron_masses_by_direction_mₑ": {"in the ab plane": 8.0, "along c": 11}, "electron_density_of_states_mass_mₑ": 7.5, "effective_density_of_conduction_states_at_300_K_per_cm3": 5.2e+20, "conduction_bottom_at": "near k = (0.65, −0.32, 0.03)", "distance_to_the_next_conduction_band_of_its_spin_eV": 0.02, "distance_to_the_conduction_bottom_of_the_other_spin_eV": 1.75, "hole_mass_mₑ": 6.9, "hole_masses_by_direction_mₑ": {"in the ab plane": 4.8, "along c": 41}, "hole_density_of_states_mass_mₑ": 11, "effective_density_of_valence_states_at_300_K_per_cm3": 8.9e+20, "valence_top_at": "near k = (0.33, 0.33, 0.39)", "distance_to_the_next_valence_band_of_its_spin_eV": 0.0, "distance_to_the_valence_top_of_the_other_spin_eV": 0.01}, "ground_state": {"method": "r²SCAN+U+rVV10", "program": "dft", "energy_above_hull_meV_per_atom": 72, "magnetic_order": "ferromagnetic", "kind_of_order_is_decided_in_this_method": false}, "notes_on_the_results": {"notes": ["HSE06 puts the valence top at Γ, so the holes' masses may differ from these.", "The remaining notes are on the crystal's structure and ground state.", "The magnetic order is undecided, since the lowest states are too close to rank with confidence."], "on_the_method": {"known_error": "We have no test on magnets or on bands as narrow as its electrons' and holes', whose masses depend strongly on the functional and the U, and whose real carriers often hop as small polarons."}}, "run_times": {"this_property": ["r²SCAN+U+rVV10 single point with band energies, 6 runs (9 atoms, 192 k-points, spin-polarised): from 8 s (bands at 6 k-points) to 39 s (bands at 320 k-points) on 16 vCPUs, summing to 2.1 min.", "BoltzTraP2, band interpolation and Boltzmann transport (9 atoms, 12 bands, 247 irreducible k-points): 5 s on 4 vCPUs (AMD EPYC).", "Together these used 34 vCPU-minutes."]}}